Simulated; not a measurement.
{"formula": "Y3Cu3Sb4", "space_group": "I-43d", "property": "spin–orbit splittings at the band edges", "method": {"name": "r²SCAN with spin–orbit coupling", "program": "dft", "known_error": "In our tests on 11 semiconductors with no atom heavier than tellurium, r²SCAN's split-off energies were typically 5% under the measured ones (in Carrier and Wei, arXiv:cond-mat/0403409), while its gaps are usually too narrow, and its spin splittings have had only one test against measurement (Sakano et al., arXiv:1205.3005)."}, "notes": ["The bands, and so the gap, were made self-consistent with spin–orbit coupling, with no atom moved.", "Coordinates of k are in the reciprocal axes of the conventional cell."], "caution": "The crystal's structure or ground state is in some doubt; see the notes after the results.", "structure": {"cell": {"a": 9.569}, "sites": [["Y", "12a", 0.375, 0, 0.25], ["Cu", "12b", 0.875, 0, 0.25], ["Sb", "16c", 0.0782, 0.0782, 0.0782]], "relaxed_in": "r²SCAN", "starting_structure": "a calculated one from the Materials Project"}, "values": {"r²SCAN_gap_without_the_coupling_eV": 0.44, "r²SCAN_gap_with_the_coupling_eV": 0.34, "valence_top_at": "near k = (0.24, 0.01, 0.01)", "conduction_bottom_at": "Γ", "valence_spin_splitting_meV": 0, "conduction_spin_splitting_meV": 0}, "ground_state": {"method": "r²SCAN", "program": "dft", "energy_above_hull_meV_per_atom": 8, "magnetic_order": "none"}, "notes_on_the_results": {"notes": ["Without the coupling, neither edge is a threefold level that lies clear of the other bands, so no split-off energy is given.", "Spins at the valence edge: the band's two branches lie within 1 meV of each other. The edge lies 0.155 Å⁻¹ from Γ, where time reversal makes them meet, and 52 meV higher than the band there. That is more than the splitting, so the edge has been moved by something else, and no linear coefficient describes it.", "Spins at the conduction edge: the band's two branches lie within 1 meV of each other. At Γ the level is fourfold, or nearly, so no one linear coefficient describes it.", "The remaining notes are on the crystal's structure and ground state.", "In r²SCAN, a gap as narrow as this crystal's is often half the real one, or less."]}, "run_times": {"this_property": ["r²SCAN+SOC single point with band energies (20 atoms, 32 k-points, with a search for the band edges over many further k-points): 1.7 min on 16 vCPUs (AMD EPYC)."]}}